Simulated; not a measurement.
{"formula": "Ag6OsF12", "space_group": "R-3", "property": "orbital make-up of the electronic states", "method": {"name": "r²SCAN, with Löwdin's projections of the states", "program": "our DFT code", "known_error": "In our tests on 61 crystals, our DFT code and VASP agreed within 0.05 eV on a centre and 1 point on a share nine times in ten, but another choice of orbitals often changes a share by 10 to 60% of itself, and typically moves a centre by 0.1 eV, or by 0.3 for an early metal's d and 0.7 for a metal's p."}, "notes": ["Our DFT code projects the states on free atoms' orbitals, made orthogonal by Löwdin's method, and our own script averages over energy, so counts and shares are approximate.", "A shell's centre is the mean energy of the middle 80% of its filled states, over all its element's atoms, and its marks are the means around their 10% and 90% points. Its count includes its share of the bonds, so a formally empty shell has one too.", "What a shell has below the lowest energy that is counted, as in the 2s bands of N, O and F, is left out, so its count can be short.", "Energies are from the valence-band top, and states are counted down to −12 eV. A shell may have gaps between its marks, so its centre is a mean and needn't be a level. Weight in a distant band can pull a mark far out, and the centre too.", "The shares of the highest filled and the lowest empty state are means over any states that are degenerate with them. Those within 0.3 eV can differ, since a flatter band nearby can outweigh that state.", "The rest of the states lies in shells that aren't named, such as most elements' outer s, or in no orbital, as between the atoms. Most metals' empty p shells aren't projected on, so their neighbours' counts and shares take in part of that weight.", "These states are calculated without spin–orbit coupling, which would split Os 5d.", "The remaining notes are on the crystal's structure and ground state.", "The ground state's band edges weren't searched for again with spin–orbit coupling, so its gap with that may be too wide. The ground state's two gaps alone don't show whether spin–orbit coupling has inverted the bands.", "The magnetic orders were compared without spin–orbit coupling, which is strong on Os, and can change which is lowest.", "r²SCAN can choose the wrong magnetic order, or give one to a crystal that really has none."], "caution": "The crystal's structure or ground state is in some doubt; see the notes after the results.", "structure": {"cell": {"a": 10.183, "c": 9.89}, "sites": [["Ag", "18f", 0.0307, 0.243, 0.6412], ["Os", "3a", 0, 0, 0], ["F", "18f", 0.014, 0.2274, 0.3936], ["F", "18f", 0.0572, 0.175, 0.8922]], "relaxed_in": "r²SCAN", "starting_structure": "a calculated one from the Alexandria database"}, "values": {"filled_shells": {"Ag 4d": {"electrons_per_atom": 9.8, "centre_eV": -1.42, "lower_mark_eV": -3.4, "upper_mark_eV": -0.5}, "Os 5d": {"electrons_per_atom": 5.1, "centre_eV": -5.38, "lower_mark_eV": -8.2, "upper_mark_eV": -1.2}, "F 2p": {"electrons_per_atom": 5.6, "centre_eV": -4.69, "lower_mark_eV": -7.0, "upper_mark_eV": -2.1}}, "shares_within_0.3_eV_of_the_valence_band_top_percent": {"Ag 4d": 66, "F 2p": 26, "Os 5d": 3, "the rest": 5}, "shares_within_0.3_eV_of_the_conduction_band_bottom_percent": {"Ag 4d": 66, "F 2p": 28, "Os 5d": 1, "the rest": 5}, "shares_of_the_highest_filled_state_percent": {"Ag 4d": 62, "F 2p": 26, "Os 5d": 6, "the rest": 5}, "shares_of_the_lowest_empty_state_percent": {"Ag 4d": 65, "F 2p": 27, "Os 5d": 1, "the rest": 6}}, "ground_state": {"method": "r²SCAN", "program": "our DFT code", "energy_above_hull_meV_per_atom": 28, "magnetic_order": "antiferromagnetic"}, "notes_on_the_results": {"notes": ["The remaining notes are on the crystal's structure and ground state.", "Without a U, the gap in r²SCAN of a compound with moments on an open d shell can be several times too narrow."]}, "run_times": {"this_property": ["Our DFT code, r²SCAN single point with density of states (38 atoms, 4×4×4 k-mesh, 7×7×7 k-mesh for the density of states, spin-polarised): 1.8 min on 16 vCPUs (Intel Xeon)."]}}